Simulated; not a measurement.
{"formula": "PdPt6Al", "space_group": "P4/mmm", "property": "optical response and colour of a metal", "method": {"name": "r²SCAN", "program": "dft", "known_error": "In our tests on 21 metals, its reflectance near 633 nm missed the measured one by 4 percentage points in the median, but by 19 to 28 in copper, TiN and AuAl₂, and in an earlier test by 38 in VN."}, "notes": ["The spectrum is that of independent particles, without local fields or spin–orbit coupling. The free electrons' damping isn't calculated, but taken as 0.1 eV. The transitions between bands are smeared by 0.1 eV, and their lifetimes, which would smooth peaks and dips, are left out.", "A reflectance is a flat surface's at normal incidence, and the colour is that of its mirror reflection in daylight. They and ε are means over polarisations. The film is free-standing and has that mean ε, and the sunlight is AM1.5G. The sphere is far smaller than the wavelength, and a value for a range is a mean over photon energy.", "The lowest plasmon is taken as the first energy at which ε₁ rises through zero with an ε₂ under 2, or under 5 if that zero is sharp."], "values": {"unscreened_plasma_energy_of_free_electrons_eV": 5.5, "least_unscreened_plasma_energy_over_polarisations_eV": 5.12, "polarisation_of_plasmon_and_onset": "none, as they are those of the mean ε", "lowest_plasmon_eV": null, "interband_onset_eV": null, "reflectance_percent": {"450 nm": 63, "550 nm": 69, "633 nm": 69, "650 nm": 70}, "permittivity_at_633_nm": {"ε1": -14, "ε2": 21}, "interband_ε2": {"0.5 eV": 135, "0.75 eV": 83, "1 eV": 47, "1.25 eV": 37, "1.5 eV": 28, "2 eV": 21, "3 eV": 12, "5 eV": 4.9}, "plasmonic_quality_−ε1/ε2_at_633_nm": 0.66, "colour_CIELAB": {"L*": 86, "a*": -2, "b*": 4, "C*": 5}, "sunlight_absorbed_by_an_opaque_piece_percent": 27, "daylight_through_a_10_nm_film_percent": 19, "width_of_hyperbolic_range_eV": 0.0, "absorption_of_a_small_sphere_in_water_um2_per_um3": {"400 to 700 nm": 15, "700 to 1350 nm": 3.0}, "mean_interband_ε2_from_800_to_2500_nm": 59}, "structure": {"cell": {"a": 3.915, "c": 7.802}, "sites": [["Pd", "1a", 0, 0, 0], ["Pt", "1c", 0.5, 0.5, 0], ["Pt", "1d", 0.5, 0.5, 0.5], ["Pt", "4i", 0, 0.5, 0.2576], ["Al", "1b", 0, 0, 0.5]], "relaxed_in": "r²SCAN", "starting_structure": "a calculated one from the Alexandria database"}, "ground_state": {"method": "r²SCAN", "program": "dft", "energy_above_hull_meV_per_atom": 7, "magnetic_order": "none"}, "notes_on_the_results": {"notes": ["The free electrons' plasma energy is 5.50 eV (5.7 across c and 5.1 along c). The mean ε₁ first rises through zero at 5.91 eV, but with an ε₂ of 3.9 that is too damped to count as a plasmon. With such a loss a zero counts only if its width is under a fifth of its energy, and this one's width is 1.79 eV. The mean ε has no plasmon up to 24 eV.", "The mean ε₂ of the transitions between bands is already over 1 at 0.3 eV, the lowest energy that is looked at, so no onset is given.", "At 633 nm, depending on the polarisation, it reflects 72% across c and 64% along c, a contrast of 8 points.", "The absorption of a small sphere of it in water has no strong, clear peak between 0.5 and 5 eV, but rises to 97 μm² per μm³ by 5 eV. The sphere's plasmon needs ε₁ near −3.5 and a small ε₂.", "From 5.87 eV to 5.98 eV, ε₁ is negative for one polarisation and positive for another. But to count as hyperbolic it has to be larger in size than ε₂ in both, and no such range is 0.05 eV wide. Within that stretch it comes nearest at 5.93 eV, where ε is 0.24 + 4.0i across c and −0.28 + 3.7i along c."]}, "run_times": {"this_property": ["r²SCAN single point with independent-particle optics (8 atoms, 486 k-points, 139 bands, k·p interpolation between the k-points): 98 s on 4 vCPUs (AMD EPYC)."]}}